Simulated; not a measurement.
{"material": "Cmcm Zr₃AlN(021) on I4/mmm TiGa₃(112)", "family": "joints between two conductors", "design": {"substrate": "TiGa3", "film": "Zr3AlN", "fit": 1}, "method": "One abrupt interface between two stoichiometric slabs in vacuum, at 0 K, with the film strained to the substrate. Indices are on the axes of each space group's standard setting. Each crystal was relaxed beforehand in r²SCAN+rVV10 in VASP. The learned potential PET-MAD ranked its faces and endings, and with D3 chose the arrangement, and but for magnetic metals and some other magnets set the film's thinning and inner displacements and each slab's far face, which DFT holds as they are. r²SCAN+rVV10 in our DFT code (PAW, 480 eV, dipole correction) relaxed up to 6 Å on each side of the interface, and the same atoms of each slab alone, for up to three pairs of endings. The values are those of the pair with the highest work of separation less the cost of its two cuts, which is the potential's less what the bare slabs gain in DFT.", "check_against_measurements": {"summary": "The works were compared with published values for 30 pairs. The 6 pairs of solid elements, whose values rest on estimated surface energies, were 0.27 J/m² off (root mean square), but the 24 of a metal on a carbide, nitride or boride, mostly measured as liquid drops and then raised by 28% (the median by which the solid metals' calculated surface energies exceed their liquids' measured surface tensions), were 1.3 J/m² too high on average, and their differences hardly beat predicting none (1.15 against 1.26 J/m²). The work functions of 41 faces, nearly all of elements, were 0.31 eV off, and 0.11 eV too low on average. Works between other compounds, and the distance, are unchecked. About a fifth of the library was added after this comparison: most of its magnets, ordered alloys and semimetals, every crystal of over 24 atoms, and those with Pr, Nd or a noble gas.", "properties": {"work of separation": {"bar": "missed, with an error in a change of 1.18 J/m², against a bar of 0.45 and 1.44 for predicting no change", "least_change_taken_as_resolved": "1.45 J/m²"}, "contact potential": {"bar": "missed, with an error in a change of 0.41 eV, against a bar of 0.30 and 0.82 for predicting no change", "least_change_taken_as_resolved": "0.45 eV"}}}, "warnings": ["Nothing tests how far the two crystals would react in time, or whether this interface could be grown. Other faces, endings or oxygen contents can give very different values."], "substrate": {"formula": "TiGa3", "space_group": "I4/mmm", "lattice_lengths_A": [3.751, 3.751, 8.709], "face": "(112)", "cells_in_the_ending": 1, "outer_planes_before_relaxing": "TiGa₃, TiGa₃ at 2.3 Å", "on_the_relaxed_bare_face": "each element's outermost atom lies at a depth of 0.0 Å for Ga and 0.4 Å for Ti", "bare_work_function_eV": 4.15}, "film": {"formula": "Zr3AlN", "space_group": "Cmcm", "lattice_lengths_A": [3.361, 11.527, 8.983], "face": "(021)", "cells_in_the_ending": 1, "outer_planes_before_relaxing": "Zr, Zr₂Al at 0.6 Å, N at 1.6 Å, Zr₂Al at 2.7 Å", "on_the_relaxed_bare_face": "each element's outermost atom lies at a depth of 0.0 Å for Zr, 0.2 Å for Al and 1.6 Å for N", "note": "The lattice lengths are the unstrained crystal's, and the bare levels the strained film's.", "bare_work_function_eV": 4.06}, "fit": "3 cells of Zr₃AlN(021) on 4 of TiGa₃(112), with [100] along [11-1], in 108.2 Å² and 186 atoms; the film is strained by +1.1% and −0.6% in the plane and −0.2% along its normal", "values": {"work_of_separation_J_per_m2": 3.17, "shortest_distance_across_A": 2.51, "contact_potential_eV": -0.1}, "standard_errors": {}, "definitions": {"work_of_separation_J_per_m2": "The energy to part the interface into two relaxed slabs, with the film still strained.", "shortest_distance_across_A": "The shortest distance between an atom of the substrate and one of the film.", "contact_potential_eV": "The film's work function less the substrate's, on the bare faces that join."}, "search": ["the learned potential PET-MAD, with D3's dispersion, relaxed 30 placings of 3 pairs of endings, and has a work of separation of 3.28 J/m² for this one", "TiGa₃ ends, before relaxing and in one cell of its face, in TiGa₃, TiGa₃ at 2.3 Å", "Zr₃AlN ends, before relaxing and in one cell of its face, in Zr, Zr₂Al at 0.6 Å, N at 1.6 Å, Zr₂Al at 2.7 Å"], "other_endings": ["in the same DFT with Zr₃AlN ending in N, Zr₂Al at 1.1 Å, Zr at 1.6 Å, N at 2.4 Å, which ranks 0.58 J/m² behind: contact potential +0.10 eV and work of separation 2.63 J/m², with a bare work function of 4.26 eV for Zr₃AlN and N–Ti nearest across (its joined cell's furthest atom, of N, moved 0.51 Å)", "in the same DFT with Zr₃AlN ending in N, Zr at 0.8 Å, Zr₂Al at 1.3 Å, N at 2.4 Å, which ranks 0.63 J/m² behind: contact potential +0.27 eV and work of separation 2.53 J/m², with a bare work function of 4.43 eV for Zr₃AlN and N–Ti nearest across (its joined cell's furthest atom, of N, moved 0.53 Å)"], "bonding": "shortest distance across 2.51 Å (Al–Ga, the film's atom first); contacts within 1.17 times their covalent radii and 0.7 Å of both atoms' shortest: Al–Ga 1.8 per nm² at 2.51–2.71 Å, Al–Ti 1.8 per nm² at 2.64–2.66 Å, Zr–Ti 1.8 per nm² at 2.66–2.67 Å, Zr–Ga 23.1 per nm² at 2.69–3.41 Å", "structure": {"cell_A": [[-10.197, 0.0, 0.0], [-5.098, -10.609, 0.0], [0.0, 0.0, 40.32]], "symbols": "Ti Ga Ga Ga Ti Ga Ga Ga Ti Ga Ga Ga Ti Ga Ga Ga Ti Ga Ga Ga Ti Ga Ga Ga Ti Ga Ga Ga Ti Ga Ga Ga Ti Ga Ga Ga Ti Ga Ga Ga Ti Ga Ga Ga Ti Ga Ga Ga Ti Ga Ga Ga Ti Ga Ga Ga Ti Ga Ga Ga Ti Ga Ga Ga Ti Ga Ga Ga Ti Ga Ga Ga Ti Ga Ga Ga Ti Ga Ga Ga Ti Ga Ga Ga Ti Ga Ga Ga Ti Ga Ga Ga Ti Ga Ga Ga N Zr Al Zr Zr N Zr Zr Al Zr N Zr Al Zr Zr N Zr Zr Al Zr N Zr Al Zr Zr N Zr Zr Al Zr N Zr Al Zr Zr N Zr Zr Al Zr N Zr Al Zr Zr N Zr Zr Al Zr N Zr Al Zr Zr N Zr Zr Al Zr N Zr Al Zr Zr N Zr Zr Al Zr N Zr Al Zr Zr N Zr Zr Al Zr N Zr Al Zr Zr N Zr Zr Al Zr", "substrate_atoms": 96, "positions_from_the_learned_potential_A": [[-6.87, -2.66, 7.06], [-7.2, -5.31, 6.77], [-9.51, -3.91, 6.9], [-9.51, -1.39, 6.9], [-5.57, -5.31, 9.09], [-5.48, -2.65, 9.22], [-8.08, -1.33, 9.17], [-8.08, -3.98, 9.17], [-9.24, -2.65, 11.43], [-9.24, -5.3, 11.43], [-6.69, -3.98, 11.43], [-6.69, -1.33, 11.43], [-7.82, -5.31, 13.73], [-7.87, -2.66, 13.73], [-5.3, -1.33, 13.67], [-5.31, -3.97, 13.7], [-6.41, -2.65, 16.0], [-6.49, -5.27, 16.08], [-9.0, -3.94, 16.15], [-8.98, -1.35, 15.91], [-10.27, -5.3, 18.31], [-4.76, -2.56, 18.33], [-7.62, -1.53, 18.18], [-7.65, -4.07, 18.59], [-1.78, -2.66, 7.06], [-12.3, -5.31, 6.77], [-4.41, -3.91, 6.9], [-4.41, -1.39, 6.9], [-10.67, -5.31, 9.09], [-10.58, -2.65, 9.22], [-2.98, -1.33, 9.17], [-2.98, -3.98, 9.17], [-4.14, -2.65, 11.43], [-4.14, -5.3, 11.43], [-11.79, -3.98, 11.43], [-1.59, -1.33, 11.43], [-2.72, -5.3, 13.71], [-2.74, -2.66, 13.69], [-10.39, -1.33, 13.67], [-10.36, -3.99, 13.72], [-1.34, -2.64, 15.94], [-11.51, -5.3, 15.98], [-3.92, -3.98, 15.94], [-3.89, -1.33, 15.93], [-4.96, -5.27, 18.31], [-10.56, -2.59, 18.47], [-2.49, -1.21, 18.21], [-2.51, -4.06, 18.12], [-6.87, -7.96, 7.06], [-2.1, -0.01, 6.77], [-9.51, -9.22, 6.9], [-9.51, -6.7, 6.9], [-0.47, -0.0, 9.09], [-5.48, -7.96, 9.22], [-8.08, -6.63, 9.17], [-8.08, -9.29, 9.17], [-9.24, -7.96, 11.43], [-4.14, -0.0, 11.43], [-6.69, -9.28, 11.43], [-6.69, -6.63, 11.43], [-7.85, -10.6, 13.66], [-7.84, -7.95, 13.68], [-5.29, -6.61, 13.7], [-5.29, -9.27, 13.66], [-6.45, -7.94, 15.91], [-6.46, -10.6, 15.87], [-8.97, -9.28, 15.93], [-8.99, -6.6, 15.98], [-10.37, -10.6, 17.96], [-5.15, -7.96, 18.19], [-7.52, -6.56, 18.28], [-7.48, -9.33, 18.28], [-11.97, -7.96, 7.06], [-7.2, -0.01, 6.77], [-14.61, -9.22, 6.9], [-4.41, -6.7, 6.9], [-5.57, -0.0, 9.09], [-10.58, -7.96, 9.22], [-13.18, -6.63, 9.17], [-13.18, -9.29, 9.17], [-4.14, -7.96, 11.43], [-14.34, -10.61, 11.43], [-11.79, -9.28, 11.43], [-11.79, -6.63, 11.43], [-7.86, -0.0, 13.63], [-12.94, -7.95, 13.71], [-10.38, -6.63, 13.7], [-10.39, -9.28, 13.68], [-11.52, -7.95, 16.0], [-6.52, -0.0, 15.81], [-14.08, -9.25, 15.89], [-3.92, -6.61, 15.97], [-15.15, -10.6, 17.97], [-9.82, -8.01, 18.23], [-12.7, -6.74, 18.23], [-12.71, -9.24, 18.15], [-7.65, -1.14, 33.55], [-7.65, -3.13, 33.14], [-7.65, -8.04, 32.74], [-5.95, -5.73, 32.38], [-5.95, -0.45, 32.64], [-7.65, -4.6, 31.42], [-5.95, -8.77, 30.5], [-5.95, -3.44, 30.46], [-7.65, -1.12, 30.25], [-7.65, -6.16, 29.77], [-7.65, -8.34, 29.06], [-11.05, -10.5, 28.29], [-5.95, -4.92, 27.86], [-7.65, -2.59, 27.65], [-5.95, -7.88, 27.61], [-5.95, -1.48, 26.63], [-7.65, -5.69, 25.64], [-7.65, -0.37, 25.61], [-7.65, -8.65, 25.4], [-5.92, -3.06, 24.96], [-5.92, -5.23, 24.22], [-5.94, -7.41, 23.47], [-7.62, -1.81, 22.97], [-11.03, -10.08, 22.9], [-7.65, -4.75, 22.86], [-9.37, -8.99, 21.85], [-6.08, -2.7, 20.72], [-7.67, -8.01, 20.81], [-6.2, -5.59, 20.62], [-7.65, -0.05, 20.44], [-4.25, -1.14, 33.55], [-4.25, -3.13, 33.14], [-4.25, -8.04, 32.74], [-12.75, -5.73, 32.38], [-2.55, -0.45, 32.64], [-4.25, -4.6, 31.42], [-12.75, -8.77, 30.5], [-2.55, -3.44, 30.46], [-4.25, -1.12, 30.25], [-4.25, -6.16, 29.77], [-4.25, -8.34, 29.06], [-7.65, -10.5, 28.29], [-2.55, -4.92, 27.86], [-4.25, -2.59, 27.65], [-12.75, -7.88, 27.61], [-2.55, -1.48, 26.63], [-4.25, -5.69, 25.64], [-4.25, -0.37, 25.61], [-4.25, -8.65, 25.4], [-2.55, -3.05, 24.9], [-2.56, -5.23, 24.17], [-12.74, -7.41, 23.48], [-4.3, -1.88, 22.88], [-7.65, -10.14, 22.9], [-4.26, -4.83, 22.68], [-5.94, -8.97, 21.85], [-2.6, -2.78, 20.7], [-4.2, -7.95, 20.73], [-12.7, -5.57, 20.44], [-4.13, -0.11, 20.37], [-0.85, -1.14, 33.55], [-11.05, -3.13, 33.14], [-11.05, -8.04, 32.74], [-9.35, -5.73, 32.38], [-9.35, -0.45, 32.64], [-11.05, -4.6, 31.42], [-9.35, -8.77, 30.5], [-9.35, -3.44, 30.46], [-0.85, -1.12, 30.25], [-11.05, -6.16, 29.77], [-11.05, -8.34, 29.06], [-14.45, -10.5, 28.29], [-9.35, -4.92, 27.86], [-11.05, -2.59, 27.65], [-9.35, -7.88, 27.61], [-9.35, -1.48, 26.63], [-11.05, -5.69, 25.64], [-0.85, -0.37, 25.61], [-11.05, -8.65, 25.4], [-9.36, -3.05, 24.95], [-9.37, -5.23, 24.23], [-9.36, -7.4, 23.46], [-11.02, -1.88, 22.88], [-14.46, -10.08, 22.9], [-11.04, -4.81, 22.71], [-12.74, -8.96, 21.88], [-9.2, -2.71, 20.77], [-11.08, -7.96, 20.71], [-9.14, -5.59, 20.67], [-0.95, -0.13, 20.42]], "relaxed_positions_A": [[-6.87, -2.66, 7.06], [-7.2, -5.31, 6.77], [-9.51, -3.91, 6.9], [-9.51, -1.39, 6.9], [-5.57, -5.31, 9.09], [-5.48, -2.65, 9.22], [-8.08, -1.33, 9.17], [-8.08, -3.98, 9.17], [-9.24, -2.65, 11.43], [-9.24, -5.3, 11.43], [-6.69, -3.98, 11.43], [-6.69, -1.33, 11.43], [-7.84, -5.3, 13.72], [-7.86, -2.66, 13.73], [-5.3, -1.33, 13.68], [-5.31, -3.97, 13.72], [-6.43, -2.63, 16.01], [-6.52, -5.27, 16.05], [-9.02, -3.95, 16.11], [-9.03, -1.36, 15.94], [-10.28, -5.29, 18.3], [-4.78, -2.59, 18.34], [-7.64, -1.53, 18.2], [-7.65, -4.05, 18.6], [-1.78, -2.66, 7.06], [-12.3, -5.31, 6.77], [-4.41, -3.91, 6.9], [-4.41, -1.39, 6.9], [-10.67, -5.31, 9.09], [-10.58, -2.65, 9.22], [-2.98, -1.33, 9.17], [-2.98, -3.98, 9.17], [-4.14, -2.65, 11.43], [-4.14, -5.3, 11.43], [-11.79, -3.98, 11.43], [-1.59, -1.33, 11.43], [-2.74, -5.31, 13.71], [-2.74, -2.65, 13.69], [-10.4, -1.32, 13.68], [-10.37, -3.99, 13.73], [-1.36, -2.64, 15.95], [-11.57, -5.31, 16.0], [-3.91, -3.97, 15.96], [-3.92, -1.33, 15.95], [-5.01, -5.3, 18.27], [-10.56, -2.6, 18.47], [-2.5, -1.23, 18.24], [-2.53, -4.06, 18.2], [-6.87, -7.96, 7.06], [-2.1, -0.01, 6.77], [-9.51, -9.22, 6.9], [-9.51, -6.7, 6.9], [-0.47, -0.0, 9.09], [-5.48, -7.96, 9.22], [-8.08, -6.63, 9.17], [-8.08, -9.29, 9.17], [-9.24, -7.96, 11.43], [-4.14, 0.0, 11.43], [-6.69, -9.28, 11.43], [-6.69, -6.63, 11.43], [-7.85, -10.6, 13.67], [-7.85, -7.95, 13.69], [-5.3, -6.61, 13.7], [-5.3, -9.28, 13.68], [-6.47, -7.94, 15.94], [-6.5, -10.6, 15.92], [-9.0, -9.28, 15.96], [-9.0, -6.62, 16.0], [-10.41, -10.6, 18.01], [-5.22, -7.97, 18.26], [-7.56, -6.54, 18.31], [-7.52, -9.33, 18.3], [-11.97, -7.96, 7.06], [-7.2, -0.01, 6.77], [-14.61, -9.22, 6.9], [-4.41, -6.7, 6.9], [-5.57, -0.0, 9.09], [-10.58, -7.96, 9.22], [-13.18, -6.63, 9.17], [-13.18, -9.29, 9.17], [-4.14, -7.96, 11.43], [-14.34, -10.61, 11.43], [-11.79, -9.28, 11.43], [-11.79, -6.63, 11.43], [-7.87, -0.01, 13.64], [-12.94, -7.95, 13.71], [-10.4, -6.63, 13.72], [-10.4, -9.28, 13.69], [-11.54, -7.97, 16.02], [-6.57, -0.0, 15.85], [-14.13, -9.26, 15.92], [-3.95, -6.61, 15.97], [-15.15, -10.59, 18.04], [-9.87, -8.0, 18.26], [-12.71, -6.73, 18.26], [-12.73, -9.24, 18.17], [-7.66, -1.14, 33.62], [-7.66, -3.13, 33.21], [-7.65, -8.04, 32.81], [-5.95, -5.73, 32.44], [-5.96, -0.45, 32.71], [-7.66, -4.6, 31.49], [-5.96, -8.77, 30.56], [-5.96, -3.44, 30.53], [-7.66, -1.12, 30.32], [-7.65, -6.16, 29.84], [-7.66, -8.34, 29.12], [-11.05, -10.5, 28.35], [-5.96, -4.92, 27.93], [-7.65, -2.59, 27.71], [-5.95, -7.87, 27.68], [-5.96, -1.48, 26.7], [-7.65, -5.69, 25.71], [-7.65, -0.37, 25.68], [-7.65, -8.64, 25.46], [-5.95, -3.07, 25.04], [-5.93, -5.24, 24.28], [-5.94, -7.41, 23.51], [-7.64, -1.83, 23.03], [-11.04, -10.08, 22.96], [-7.65, -4.78, 22.9], [-9.38, -9.0, 21.89], [-6.06, -2.67, 20.77], [-7.67, -7.98, 20.87], [-6.19, -5.54, 20.64], [-7.65, -0.06, 20.47], [-4.26, -1.14, 33.62], [-4.26, -3.13, 33.21], [-4.25, -8.04, 32.81], [-12.75, -5.73, 32.44], [-2.56, -0.45, 32.71], [-4.26, -4.6, 31.49], [-12.75, -8.77, 30.56], [-2.56, -3.44, 30.53], [-4.26, -1.12, 30.32], [-4.26, -6.16, 29.84], [-4.26, -8.34, 29.12], [-7.65, -10.5, 28.35], [-2.56, -4.92, 27.93], [-4.26, -2.59, 27.71], [-12.75, -7.87, 27.68], [-2.56, -1.48, 26.7], [-4.26, -5.69, 25.71], [-4.26, -0.37, 25.68], [-4.26, -8.64, 25.46], [-2.55, -3.06, 24.99], [-2.56, -5.24, 24.24], [-12.74, -7.41, 23.51], [-4.31, -1.88, 22.97], [-7.67, -10.14, 22.95], [-4.26, -4.84, 22.75], [-5.94, -8.99, 21.89], [-2.64, -2.75, 20.79], [-4.2, -7.95, 20.79], [-12.72, -5.54, 20.48], [-4.15, -0.11, 20.41], [-0.86, -1.14, 33.62], [-11.06, -3.13, 33.21], [-11.05, -8.04, 32.81], [-9.35, -5.73, 32.44], [-9.35, -0.45, 32.71], [-11.06, -4.6, 31.49], [-9.35, -8.77, 30.56], [-9.36, -3.44, 30.53], [-0.86, -1.12, 30.32], [-11.05, -6.16, 29.84], [-11.05, -8.34, 29.12], [-14.45, -10.5, 28.35], [-9.35, -4.92, 27.93], [-11.05, -2.59, 27.71], [-9.35, -7.87, 27.68], [-9.35, -1.48, 26.7], [-11.05, -5.69, 25.71], [-0.86, -0.37, 25.68], [-11.05, -8.64, 25.46], [-9.37, -3.06, 25.03], [-9.37, -5.24, 24.28], [-9.37, -7.41, 23.5], [-11.03, -1.88, 22.96], [-14.46, -10.09, 22.96], [-11.04, -4.82, 22.77], [-12.75, -8.99, 21.91], [-9.22, -2.68, 20.8], [-11.08, -7.95, 20.78], [-9.13, -5.54, 20.66], [-0.95, -0.13, 20.45]], "largest_force_eV_per_A": 0.02}, "run_times": ["structure search with the learned potential PET-MAD and D3 (186 atoms): 369 s on 16 vCPUs (AMD EPYC).", "r²SCAN+rVV10 relaxation of a slab in our DFT code, 7 runs (90 to 186 atoms): 100 to 1,734 s each on 16 vCPUs (AMD EPYC, Intel Xeon).", "r²SCAN+rVV10 single point of a slab in our DFT code, 3 runs (186 atoms): 237 to 325 s each on 60 vCPUs (AMD EPYC, Intel Xeon).", "r²SCAN+rVV10 single point of a slab in our DFT code, 4 runs (90 to 96 atoms): 110 to 168 s each on 16 vCPUs (Intel Xeon)."]}